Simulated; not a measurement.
{"material": "amorphous SiO₂/largely crystalline HfO₂ with an oxide layer of 50% Ra and 50% Yb", "family": "dipole layers between amorphous silica and largely crystalline hafnia", "design": {"dopant": "Yb", "codopant": "Ra", "share": 50}, "added_cations_1e14_per_cm2": {"Ra": 3.63, "Yb": 3.63}, "method": "Learned potentials made this structure. NEP89 quenched the two films, and PET-MAD relaxed them, and then, with every mass set to 25 u, melted the middle of the stack at 5000 K, held it at 3200 K for 4.5 ps, cooled it to 1400 K in 9 ps and then to 100 K, and relaxed it. r²SCAN in VASP at 420 eV (PAW, Γ point, dipole correction) then relaxed it for up to 12 steps, towards 0.12 eV/Å. Atoms tagged 0 stayed where the potentials put them, and those tagged 2 moved as one body. A threshold shift is the vacuum step of a blank, which is the same stack with a layer of HfO₂, less this stack's. The learned potential is poor for open 4f shells, so it melted Lu in place of Yb, and only the DFT relaxation tells the two apart. There Yb is trivalent, with its 4f electrons held in the core, so their levels are left out of the gap. Our DFT code has no PAW file of Eu, Gd or Yb with 4f in the core, so VASP calculated these cells. The undoped ones are our DFT code's.", "check_against_measurements": "This method missed its check: for six elements, differences between mean shifts were 0.32 V off, where 0.25 was allowed and predicting no change gives 0.44. That supports a large change's direction, and not its size. The other quantities are unchecked. No measured shift was compared for Ra. No measured shift was compared for Yb.", "limits": "There is no silicon channel, gate metal or fixed charge, and the layer was put at the interface by hand. The potentials have no explicit long-range electrostatics. PET-MAD's energies favour large dipoles more than r²SCAN's do, so it probably exaggerates differences between layers. The slab's free faces can set its gap. The melt's height is fixed by an assumed volume for each oxide, which the added thickness mostly repeats.", "note": "This is one small glass. Its step scatters from glass to glass by 0.6 to 1.2 V, depending on the layer, so only the mean of many is a prediction. A state's shares are of its weight inside VASP's PAW spheres, and another division would give other shares.", "zero_of_the_shifts": "The blank only adds HfO₂ to HfO₂, which should shift nothing, yet its vacuum step lies 0.26 ± 0.05 V from that of the stack with no layer, for an unknown cause. So the zero of these shifts is unsure by about that much, and those from the blank were mostly more negative than the measured ones.", "threshold_shift_of_all_cells_V": {"mean": -0.791, "standard_error": 0.085, "cells": 128, "mean_from_the_stack_with_no_layer": -0.526}, "r2SCAN": {"vacuum_step_hafnia_less_silica_eV": -0.751, "slab_gap_eV": 3.587, "highest_filled_state_shares": {"O": 0.88, "Si": 0.0, "Hf": 0.05, "Ra": 0.04, "Yb": 0.03}, "lowest_empty_state_shares": {"O": 0.17, "Si": 0.0, "Hf": 0.79, "Ra": 0.01, "Yb": 0.02}, "threshold_shift_V": -0.016, "largest_force_left_eV_per_angstrom": 0.522, "dopants": {"Ra": {"effective_coordination_number": 5.61, "oxygen_bond_angstrom": 2.786, "share_of_its_oxygens_on_Si": 0.3, "share_of_its_oxygens_on_Hf": 0.65}, "Yb": {"effective_coordination_number": 4.86, "oxygen_bond_angstrom": 2.175, "share_of_its_oxygens_on_Si": 0.67, "share_of_its_oxygens_on_Hf": 0.28}}, "Si_O_Si_bridges": 43, "oxygens_on_one_Si": 10, "O_O_bonds": 0}, "structure_from_the_learned_potentials": {"cell_angstrom": [10.5, 10.5, 30.0], "elements": "O Si Si O O Si Si O O Si O O O O O O Si Si O O O O O Si O O O O O Si O O Si Si Si O O O O O Si O Si O O Si O Si O O O O O O Si Si Si O Si O Si O O O O O Si Si Si O O O O O Hf O O O O O Hf O Hf O Hf O O O O Hf O O O O O Hf O Hf Hf O Hf O O Hf Hf O O O O Hf O O Hf O O Hf Hf O Hf Hf O Hf Hf O O O Hf O O O O Hf O Hf O O Hf Hf O O O O O O Ra Ra O O O Ra O O Yb O Yb O Yb Ra O O O Yb", "tags": "100010010110110111110011000011111010011100101100100110011100101100100111222212212121221211222221122221211212112212211212111111212112211222111111111111111111111111", "positions_angstrom": [[1.062, 1.963, 11.032], [0.858, 0.258, 6.781], [0.683, 7.931, 6.433], [0.767, 7.976, 8.063], [6.851, 3.136, 13.151], [5.648, 7.048, 6.688], [1.409, 3.101, 6.846], [4.225, 5.921, 10.572], [6.904, 7.275, 5.635], [4.714, 2.737, 9.927], [9.002, 1.8, 13.241], [8.52, 2.298, 8.309], [4.892, 3.496, 11.347], [6.674, 0.606, 12.105], [2.857, 6.079, 8.153], [5.41, 8.848, 12.077], [1.305, 8.04, 13.309], [7.165, 4.778, 13.221], [9.732, 7.076, 11.203], [2.07, 9.046, 10.221], [10.346, 3.455, 6.588], [1.143, 9.414, 5.899], [2.774, 8.487, 12.738], [9.618, 8.66, 11.347], [4.306, 6.373, 6.032], [8.108, 4.556, 7.087], [7.948, 8.412, 7.72], [8.141, 2.042, 5.835], [8.119, 9.028, 11.807], [7.431, 2.479, 9.488], [10.14, 4.493, 10.447], [1.14, 6.468, 12.938], [4.538, 4.996, 11.899], [8.178, 8.204, 6.099], [6.655, 9.617, 11.399], [1.36, 10.481, 8.304], [1.685, 6.778, 5.905], [3.351, 1.803, 10.122], [6.505, 9.498, 9.767], [3.768, 0.2, 13.014], [8.206, 0.493, 6.389], [6.148, 6.028, 7.836], [7.616, 1.875, 12.432], [6.993, 0.261, 7.484], [0.945, 3.955, 13.699], [4.241, 9.159, 13.203], [1.627, 2.932, 8.433], [8.802, 3.104, 6.912], [9.986, 9.419, 9.962], [5.395, 8.51, 7.417], [6.852, 3.969, 9.338], [8.185, 2.297, 10.915], [4.271, 3.874, 8.824], [9.749, 0.4, 6.903], [2.838, 5.842, 6.559], [1.984, 2.774, 9.966], [9.122, 5.665, 10.746], [8.348, 5.019, 12.088], [6.639, 9.308, 8.152], [1.596, 1.596, 6.213], [1.915, 5.248, 13.691], [2.412, 4.269, 6.273], [4.625, 8.502, 14.597], [5.955, 1.753, 9.553], [9.667, 7.594, 5.91], [8.064, 9.692, 5.394], [3.386, 5.154, 9.4], [0.899, 9.18, 9.154], [7.376, 5.182, 8.404], [8.24, 6.063, 9.437], [7.639, 5.198, 14.675], [2.306, 4.328, 10.354], [4.657, 6.59, 22.794], [4.327, 8.339, 24.605], [3.178, 10.09, 24.179], [7.135, 4.84, 24.559], [8.832, 3.084, 18.772], [9.58, 8.343, 24.603], [7.178, 10.093, 22.6], [0.764, 8.35, 20.919], [0.514, 1.34, 23.073], [9.961, 8.29, 17.168], [5.771, 4.839, 23.081], [8.591, 8.349, 20.743], [3.181, 3.089, 24.177], [1.883, 4.845, 24.555], [0.866, 3.126, 18.94], [7.184, 6.584, 22.598], [3.901, 1.56, 17.337], [7.564, 10.141, 20.569], [4.654, 3.09, 22.786], [4.653, 10.093, 22.795], [9.905, 6.593, 22.79], [1.882, 1.34, 24.546], [9.579, 4.845, 24.606], [2.305, 10.079, 20.495], [4.005, 10.056, 19.126], [8.434, 6.59, 24.183], [5.769, 1.342, 23.084], [9.577, 1.336, 24.601], [8.432, 3.091, 24.188], [8.734, 10.126, 18.876], [1.929, 3.094, 22.593], [2.015, 2.984, 20.547], [5.099, 4.839, 18.906], [7.184, 3.09, 22.601], [5.37, 8.236, 17.326], [9.905, 3.094, 22.797], [3.287, 1.378, 20.704], [10.078, 1.319, 19.012], [9.898, 10.09, 22.784], [7.138, 8.34, 24.551], [10.062, 4.849, 19.066], [1.929, 10.087, 22.592], [1.933, 6.59, 22.593], [7.489, 3.064, 20.423], [7.543, 6.539, 20.509], [4.323, 1.344, 24.605], [4.722, 8.104, 19.203], [3.181, 6.589, 24.181], [3.584, 3.482, 19.348], [4.604, 1.575, 19.152], [2.049, 6.726, 20.514], [6.281, 6.511, 18.962], [1.028, 4.862, 20.884], [0.849, 6.614, 18.911], [0.52, 4.844, 23.078], [3.722, 6.231, 19.511], [1.886, 8.342, 24.55], [0.954, 10.074, 18.977], [3.268, 8.333, 20.76], [8.432, 10.089, 24.182], [7.135, 1.344, 24.56], [9.988, 8.415, 19.17], [6.058, 8.5, 20.726], [4.325, 4.836, 24.6], [0.518, 8.344, 23.075], [5.767, 8.341, 23.081], [8.658, 4.784, 20.656], [6.081, 1.176, 20.725], [6.077, 4.781, 20.914], [8.63, 1.385, 20.708], [0.78, 1.343, 20.889], [2.679, 7.786, 17.265], [7.664, 7.27, 16.476], [8.66, 2.965, 16.027], [5.823, 5.547, 12.714], [0.297, 9.072, 12.444], [8.858, 6.605, 18.923], [2.147, 10.228, 16.485], [10.239, 4.979, 17.036], [4.722, 5.134, 16.99], [2.276, 0.083, 11.544], [2.324, 5.748, 15.194], [4.132, 7.026, 16.052], [10.459, 1.412, 17.078], [0.892, 6.873, 16.604], [2.451, 3.472, 16.668], [3.334, 4.919, 12.963], [6.151, 3.025, 18.838], [1.054, 8.272, 14.858], [10.216, 3.241, 12.121]]}, "structure_after_r2SCAN": {"cell_angstrom": [10.5, 10.5, 30.0], "elements": "O Si Si O O Si Si O O Si O O O O O O Si Si O O O O O Si O O O O O Si O O Si Si Si O O O O O Si O Si O O Si O Si O O O O O O Si Si Si O Si O Si O O O O O Si Si Si O O O O O Hf O O O O O Hf O Hf O Hf O O O O Hf O O O O O Hf O Hf Hf O Hf O O Hf Hf O O O O Hf O O Hf O O Hf Hf O Hf Hf O Hf Hf O O O Hf O O O O Hf O Hf O O Hf Hf O O O O O O Ra Ra O O O Ra O O Yb O Yb O Yb Ra O O O Yb", "tags": "100010010110110111110011000011111010011100101100100110011100101100100111222212212121221211222221122221211212112212211212111111212112211222111111111111111111111111", "positions_angstrom": [[1.094, 1.98, 11.026], [0.858, 0.258, 6.781], [0.683, 7.931, 6.433], [0.767, 7.976, 8.063], [6.939, 3.106, 13.084], [5.648, 7.048, 6.688], [1.409, 3.101, 6.846], [4.343, 5.94, 10.489], [6.904, 7.275, 5.635], [4.734, 2.742, 9.904], [9.124, 1.799, 13.207], [8.52, 2.298, 8.309], [4.92, 3.507, 11.317], [6.829, 0.525, 12.132], [2.857, 6.079, 8.153], [5.418, 8.854, 12.066], [1.361, 8.04, 13.306], [7.302, 4.731, 13.154], [9.883, 7.017, 11.085], [2.079, 9.05, 10.209], [10.346, 3.455, 6.588], [1.143, 9.414, 5.899], [2.78, 8.576, 12.668], [9.653, 8.58, 11.326], [4.306, 6.373, 6.032], [8.108, 4.556, 7.087], [7.948, 8.412, 7.72], [8.141, 2.042, 5.835], [8.121, 8.839, 11.765], [7.444, 2.478, 9.495], [10.248, 4.406, 10.38], [1.229, 6.462, 12.938], [4.678, 5.042, 11.832], [8.178, 8.204, 6.099], [6.704, 9.557, 11.4], [1.36, 10.481, 8.304], [1.685, 6.778, 5.905], [3.363, 1.819, 10.09], [6.526, 9.493, 9.764], [3.826, 0.258, 12.985], [8.206, 0.493, 6.389], [6.148, 6.028, 7.836], [7.725, 1.841, 12.411], [6.993, 0.261, 7.484], [1.187, 3.917, 13.621], [4.25, 9.201, 13.186], [1.627, 2.932, 8.433], [8.802, 3.104, 6.912], [9.998, 9.422, 9.975], [5.395, 8.51, 7.417], [6.852, 3.969, 9.338], [8.234, 2.261, 10.883], [4.296, 3.867, 8.78], [9.749, 0.4, 6.903], [2.838, 5.842, 6.559], [1.992, 2.807, 9.965], [9.254, 5.601, 10.67], [8.515, 4.96, 12.037], [6.639, 9.308, 8.152], [1.596, 1.596, 6.213], [2.073, 5.27, 13.669], [2.412, 4.269, 6.273], [4.574, 8.556, 14.59], [5.971, 1.745, 9.558], [9.667, 7.594, 5.91], [8.064, 9.692, 5.394], [3.442, 5.161, 9.377], [0.899, 9.18, 9.154], [7.376, 5.182, 8.404], [8.306, 6.018, 9.41], [7.782, 5.159, 14.594], [2.375, 4.348, 10.347], [4.837, 6.59, 22.735], [4.507, 8.34, 24.546], [3.358, 10.09, 24.12], [7.316, 4.84, 24.499], [8.984, 3.074, 18.75], [9.76, 8.343, 24.543], [7.359, 10.094, 22.54], [0.92, 8.335, 20.881], [0.695, 1.34, 23.013], [10.156, 8.304, 17.177], [5.952, 4.839, 23.021], [8.734, 8.373, 20.709], [3.362, 3.09, 24.117], [2.064, 4.846, 24.496], [1.012, 3.143, 18.924], [7.364, 6.584, 22.538], [4.114, 1.591, 17.297], [7.721, 10.153, 20.524], [4.835, 3.09, 22.727], [4.833, 10.093, 22.735], [10.086, 6.594, 22.73], [2.062, 1.34, 24.486], [9.759, 4.846, 24.546], [2.474, 10.083, 20.441], [4.164, 10.054, 19.088], [8.615, 6.59, 24.123], [5.95, 1.342, 23.024], [9.757, 1.336, 24.541], [8.613, 3.091, 24.128], [8.896, 10.142, 18.85], [2.109, 3.094, 22.533], [2.175, 2.989, 20.502], [5.232, 4.829, 18.867], [7.365, 3.091, 22.542], [5.521, 8.233, 17.283], [10.085, 3.094, 22.738], [3.425, 1.376, 20.629], [10.246, 1.327, 18.964], [10.079, 10.09, 22.725], [7.318, 8.34, 24.492], [10.204, 4.848, 19.036], [2.109, 10.087, 22.532], [2.114, 6.59, 22.533], [7.653, 3.063, 20.378], [7.686, 6.555, 20.457], [4.504, 1.345, 24.545], [4.86, 8.089, 19.145], [3.361, 6.589, 24.121], [3.744, 3.475, 19.322], [4.762, 1.589, 19.1], [2.202, 6.718, 20.464], [6.426, 6.496, 18.923], [1.188, 4.862, 20.86], [1.003, 6.58, 18.882], [0.7, 4.844, 23.018], [3.893, 6.204, 19.532], [2.066, 8.342, 24.49], [1.101, 10.085, 18.965], [3.407, 8.328, 20.683], [8.613, 10.09, 24.122], [7.315, 1.344, 24.5], [10.14, 8.44, 19.147], [6.208, 8.479, 20.684], [4.506, 4.836, 24.54], [0.699, 8.344, 23.015], [5.947, 8.342, 23.021], [8.8, 4.789, 20.605], [6.241, 1.19, 20.699], [6.235, 4.776, 20.877], [8.782, 1.382, 20.676], [0.941, 1.358, 20.856], [2.852, 7.697, 17.333], [7.844, 7.176, 16.516], [8.68, 2.925, 16.054], [6.019, 5.543, 12.571], [0.265, 8.999, 12.471], [9.022, 6.622, 18.925], [2.364, 10.165, 16.514], [10.338, 5.002, 17.022], [4.873, 5.136, 16.97], [2.321, 0.136, 11.522], [2.452, 5.728, 15.184], [4.285, 7.003, 16.055], [10.639, 1.445, 17.055], [1.035, 6.839, 16.626], [2.436, 3.394, 16.619], [3.502, 5.086, 12.912], [6.309, 3.029, 18.804], [1.221, 8.258, 14.864], [10.297, 3.268, 12.166]]}, "run_times": ["melt and quench of 2 cells with the learned potential PET-MAD, 64 runs (162 atoms): 2,057 to 6,083 s each on 4 vCPUs (AMD EPYC, Intel Xeon).", "r²SCAN relaxation in VASP, 128 runs (162 atoms): 1,213 to 7,098 s each on 16 vCPUs (AMD EPYC, Intel Xeon).", "HSE06 single point in VASP, 4 runs (162 atoms): 1,849 to 2,240 s each on 16 vCPUs (AMD EPYC, Intel Xeon)."]}